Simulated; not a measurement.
{"formula": "TlBiTe2", "space_group": "R-3m", "property": "point defect", "of": {"defect": "Sn on Bi's site"}, "method": {"name": "DD-RSH-CAM supercell at one k-point, with the atoms held where r²SCAN+rVV10 left them after a search in PBEsol, and corrected for its size", "program": "VASP 6.6.1, with our DFT code for the band gap and the permittivities, and pydefect 0.10.1 for the correction", "known_error": "Seventeen donors' levels were 0.19 eV from measured ones on average, but the six deeper than 0.1 eV were 0.4 off and the worst 1.7."}, "notes": ["Charges from +1 to −1 were calculated, in a supercell of 48 atoms whose images lie 12.2 Å apart. There, at one mean-value k-point, away from Γ, VASP relaxed eight defect structures with PBEsol, and then, with r²SCAN+rVV10, the best at each charge that the defect held. A relaxation stops, often at its first step in the second functional, once it is predicted to gain under 4 meV more in the first or 8 meV in the second, and that gain is counted. One that runs out of steps may have up to 50 meV left. The size correction (after Kumagai and Oba) uses a static permittivity of 65 to 114 by axis.", "Only the nearest neighbours are listed, so longer bonds may be left out.", "The remaining notes are on the crystal's structure and ground state.", "Without spin–orbit coupling, the gap in r²SCAN+rVV10 of a compound of Pb, Bi or Po can be far wider than the real one, as it is in PbTe and Bi₂Te₃.", "With spin–orbit coupling a gap in r²SCAN+rVV10 is usually too narrow, so it needn't be nearer the real one than the gap without."], "caution": "Some of these results are doubtful; see the notes after them.", "structure": {"cell": {"a": 4.522, "c": 23.504}, "sites": [["Tl", "3a", 0, 0, 0], ["Bi", "3b", 0, 0, 0.5], ["Te", "6c", 0, 0, 0.242]], "relaxed_in": "r²SCAN+rVV10", "starting_structure": "a calculated one from the Materials Project"}, "values": {"host_band_gap_eV": 0.49}, "ground_state": {"method": "r²SCAN+rVV10", "program": "our DFT code", "energy_above_hull_meV_per_atom": 0, "magnetic_order": "none"}, "notes_on_the_results": {"notes": ["VASP then ran DD-RSH-CAM on three of the defect's structures and on the perfect cell, with the atoms held. Those are the states that were stable in r²SCAN or might become so, and the hybrid hasn't tested any other charge. The valence-band top is the perfect cell's highest level, moved by r²SCAN's step from its k-point to the true top, and the gap of 0.5 eV is DD-RSH-CAM's by our DFT code. Spin–orbit coupling is left out, and may narrow that gap by up to about 1 eV. DD-RSH-CAM's share of exact exchange falls from 100% at short range to 4% at long range, which is the inverse of the crystal's electronic permittivity, and is half way between at 0.4 Å.", "A carrier is widely spread in the hybrid. In so small a cell its exchange with itself and the size correction then make its level too deep, so that isn't settled.", "A charge of +1 isn't counted, since its last carriers are probably the band's own, which only so small a cell holds near the defect.", "As the Fermi level rises through the gap, the defect's charge seems to go from +1 to −1. (+1/−1) isn't settled, and came out 0.05 eV above the valence-band top and 0.44 eV below the conduction-band bottom. It takes more than one electron at once, but there the charge 0 lies 0.02 eV higher, so near that a negative U isn't shown.", "Counting from the valence-band top, the study from r²SCAN+rVV10's energies, in HSE06's gap of 0.7 eV, has (0/−1) shallow, under 0.01 eV from the valence-band top by a hydrogen-like model.", "At a charge of −1, it has 6 Te at 3.16 Å, where Bi had 6 Te at 3.15 Å. At a charge of +1, it has 6 Te at 3.01 to 3.05 Å, where Bi had 6 Te at 3.15 Å.", "At a charge of +1 a carrier has a wide orbital, which in so small a cell gains up to 0.07 eV too much by exchange with itself, so it may be bound that much less."]}, "run_times": {"this_property": ["Our DFT code, r²SCAN DFPT permittivity and Born charges with their ground state (4 atoms, 256 k-points, further k-points of its own for the field's response): 40 s on 16 vCPUs (Intel Xeon).", "Our DFT code, RPA@r²SCAN dielectric matrix at one q-point with its ground state (4 atoms, 4 k-points, 1,246 empty bands, 150 eV screening cutoff): 7 s on 16 vCPUs (AMD EPYC).", "Our DFT code, DD-RSH-CAM single point (4 atoms, 108 k-points): 13 s on 16 vCPUs (AMD EPYC).", "Our DFT code, DD-RSH-CAM's screened stand-in single point with band energies (4 atoms, 108 k-points, bands at 2 k-points): 20 s on 16 vCPUs (AMD EPYC).", "Our DFT code, r²SCAN single point, 2 runs (4 atoms): 7 s (64 k-points) and 10 s (256 k-points) on 4 vCPUs (AMD EPYC).", "Our DFT code, r²SCAN single point with band energies, 3 runs (4 atoms, 196 k-points): from 5 s (bands at 11 k-points) to 15 s (bands at 98 k-points) on 4 vCPUs (AMD EPYC), summing to 27 s.", "Our DFT code, HSE06 single point with band energies (4 atoms, 108 k-points, bands at 2 k-points): 33 s on 16 vCPUs (AMD EPYC).", "Our DFT code, r²SCAN single point with band energies (4 atoms, 196 k-points, bands at 4 k-points): 8 s on 4 vCPUs (Intel Xeon 6975P-C).", "Our DFT code, r²SCAN DFPT Γ-point phonons, permittivity and Born charges with their ground state (4 atoms, 256 k-points, further k-points of its own for the field's response): 3.3 min on 4 vCPUs (Intel Xeon Platinum 8175M).", "pydefect, finite-size charge corrections, 11 runs: 2 to 3 s each on 4 vCPUs, summing to 29 s.", "Its runs, timed or not, include those on the perfect crystal, and the semilocal search for the defect's structures."]}}